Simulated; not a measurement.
{"material": "amorphous Zr₁O₁.₄₅N₀.₃₆ on monolayer WSe₂", "family": "amorphous insulators on monolayer channels", "design": {"channel": "WSe2", "host": "Zr", "guest": "Zr", "share": 0.5, "nitrogen": 0.2}, "what": "one periodic stack of amorphous Zr₁O₁.₄₅N₀.₃₆ and monolayer WSe₂, with two interfaces", "formula": "W12Zr42H8N16O64Se24", "method": "A stack is periodic, with one perfect trigonal prismatic sheet of 12 formula units between the two faces of a film of the insulator. The film was melted and quenched alone by the learned potential PET-MAD, with every mass set to 25 u, and four hydrogens on each face, which extra anions balance (two H₂O in an oxide). Restraints kept it within 21 Å, the anions apart, and each hydrogen on an anion near its face. That potential, with D3's dispersion, laid the sheet on the film and set the stack's height. Then r²SCAN+rVV10 relaxed its atoms for up to about eight steps at Γ, and r²SCAN at one other k-point lined up the sheet and the film's middle by the potentials at their atoms. The insulator's edges are medians over 6 cells of the glass alone, which PET-MAD quenched and r²SCAN relaxed. They are from PBE0 with 1/ε∞ of exact exchange, in one snapshot of PET-MAD's zero-point and 300 K vibrations. The sheet is cut from the 2H crystal, as r²SCAN+rVV10 relaxes that. Its edges are the free sheet's in HSE06, each moved as spin–orbit coupling moves r²SCAN's. The code is our DFT code, but for the crystal, the spin–orbit shifts and the glass's ε∞, which are VASP's.", "check_against_measurements": {"summary": "This method failed its check, against 20 barriers for holes by photoemission on MoS₂ and WS₂ of one or more layers. A change of insulator was 1.31 eV off (root mean square), where 0.5 was allowed and predicting no change gives 1.28. The values were 1.0 eV off, and the worst, one each of TiO₂ and ZnO, 2.5 eV. Three changes of channel on silica were 0.95 eV off, against 0.57. Six conduction edges by internal photoemission were from 0.4 eV too low to 1.4 eV too high. These figures are from before hydrogen was tethered to the anions in the melt. The channel's gap, which the barrier for electrons subtracts, is unchecked, as are the density, the permittivity and the bonds.", "properties": {}}, "caveats": ["The barriers rest on the dipoles of the film's faces, which the potential and the assumed amount of hydrogen set, and the standard errors leave that out. The potential feels no long-range field, and nothing keeps a film unpolarised. So a stack's barriers are for the film's middle, between faces whose own can differ by 2 eV. An insulator that is grown on a sheet may meet it quite differently, and its screening of the sheet's gap isn't included.", "A stack has a gap if r²SCAN gives it over 0.3 eV at its one k-point. The others are averaged in, and the mean is unsound if they are the majority.", "By our own rule, a cell is partly crystallised if its cations' strongest Bragg peak is over half a perfect crystal's. Glassy ones have 0.15 to 0.4 of it, and some lie between.", "The hybrid's gaps of these glasses can miss those of real films by about 2 eV either way. Silica's is 9.9 eV against a measured 8.9 (Afanas'ev and Stesmans, 2000).", "The quick quench leaves defects in some films, such as molecules of water, or silicon with under four anions."], "this_stack": {"electron_barrier_ev": 0.745, "hole_barrier_ev": 1.631, "r2scan_gap_at_one_k_point_ev": 2.294}, "mean_of_all_stacks": {"electron_barrier_ev": 0.966, "hole_barrier_ev": 1.41, "percent_with_a_gap": 100.0}, "partly_crystallised": false, "strongest_bragg_peak_of_the_cations": 0.295, "closest_pair_across_without_hydrogen": {"atoms": "Se–O", "angstrom": 3.25}, "hydrogens_on_no_anion": 0, "oxygens_with_two_or_more_hydrogens": 0, "quench_ps": 14.1, "structure_from_learned_potential": {"lattice_angstrom": [[11.424, 0.0, 0.0], [-5.712, 9.894, 0.0], [0.0, 0.0, 25.782]], "sites_fractional": [["W", 0.1663, 0.6743, 0.069], ["Se", 0.8343, 0.342, 0.0038], ["Se", 0.833, 0.3409, 0.1333], ["W", 0.333, 0.0071, 0.0681], ["Se", 0.0002, 0.6739, 0.004], ["Se", 0.9998, 0.6744, 0.1336], ["W", 0.1669, 0.1744, 0.0687], ["Se", 0.833, 0.8407, 0.0047], ["Se", 0.8337, 0.8409, 0.1335], ["W", 0.3335, 0.5073, 0.0695], ["Se", 0.9989, 0.1741, 0.0052], ["Se", 0.999, 0.1744, 0.1326], ["W", 0.4999, 0.8409, 0.0691], ["Se", 0.1678, 0.5079, 0.0047], ["Se", 0.1665, 0.508, 0.1337], ["W", 0.5008, 0.342, 0.0687], ["Se", 0.1662, 0.0076, 0.004], ["Se", 0.1657, 0.007, 0.1323], ["W", 0.6667, 0.6738, 0.0693], ["Se", 0.3337, 0.3415, 0.0047], ["Se", 0.3335, 0.3398, 0.1336], ["W", 0.8317, 0.0065, 0.069], ["Se", 0.5, 0.6736, 0.0049], ["Se", 0.5003, 0.6747, 0.1339], ["W", 0.6684, 0.1743, 0.0681], ["Se", 0.3333, 0.84, 0.0042], ["Se", 0.3331, 0.842, 0.1333], ["W", 0.8337, 0.5078, 0.0688], ["Se", 0.5006, 0.1747, 0.004], ["Se", 0.5027, 0.1752, 0.1315], ["W", 0.9994, 0.8398, 0.0686], ["Se", 0.6672, 0.508, 0.0044], ["Se", 0.6671, 0.5073, 0.1337], ["W", 0.9999, 0.3424, 0.0689], ["Se", 0.6661, 0.006, 0.004], ["Se", 0.6663, 0.0077, 0.1334], ["O", 0.116, 0.174, 0.2442], ["O", 0.0181, 0.4478, 0.6496], ["N", 0.3455, 0.0786, 0.2414], ["Zr", 0.4282, 0.9809, 0.2862], ["Zr", 0.161, 0.8886, 0.7651], ["Zr", 0.8995, 0.5474, 0.7604], ["N", 0.2343, 0.7988, 0.3111], ["O", 0.7686, 0.2153, 0.6534], ["Zr", 0.3538, 0.6125, 0.4862], ["Zr", 0.5478, 0.4431, 0.4848], ["Zr", 0.5809, 0.7618, 0.7086], ["O", 0.5753, 0.6857, 0.7846], ["O", 0.378, 0.6321, 0.7049], ["Zr", 0.8695, 0.6084, 0.518], ["Zr", 0.2409, 0.8649, 0.4842], ["Zr", 0.9269, 0.0267, 0.7619], ["O", 0.9485, 0.6953, 0.3637], ["N", 0.6441, 0.1792, 0.4124], ["O", 0.0429, 0.9391, 0.7248], ["O", 0.1247, 0.528, 0.3702], ["O", 0.9071, 0.9311, 0.8281], ["O", 0.097, 0.8993, 0.6308], ["O", 0.796, 0.4495, 0.3483], ["O", 0.5497, 0.1499, 0.7754], ["O", 0.5877, 0.1659, 0.313], ["N", 0.5227, 0.8996, 0.3518], ["Zr", 0.9065, 0.9669, 0.4277], ["O", 0.7499, 0.355, 0.7295], ["N", 0.2377, 0.7969, 0.7187], ["Zr", 0.2717, 0.9007, 0.6507], ["N", 0.7124, 0.6839, 0.8851], ["Zr", 0.4338, 0.1872, 0.5675], ["N", 0.4555, 0.3237, 0.3229], ["O", 0.5218, 0.6223, 0.506], ["Zr", 0.5713, 0.9696, 0.4259], ["O", 0.5837, 0.2882, 0.5133], ["Zr", 0.8767, 0.7849, 0.6735], ["O", 0.2878, 0.4766, 0.4268], ["Zr", 0.0419, 0.9411, 0.5613], ["N", 0.8435, 0.0633, 0.5976], ["O", 0.2568, 0.7213, 0.5211], ["Zr", 0.2497, 0.3448, 0.581], ["O", 0.9086, 0.2427, 0.3005], ["O", 0.4562, 0.0363, 0.6086], ["N", 0.2579, 0.0341, 0.5298], ["O", 0.0042, 0.5353, 0.493], ["O", 0.7935, 0.788, 0.4007], ["O", 0.737, 0.1634, 0.5305], ["N", 0.3696, 0.318, 0.5256], ["Zr", 0.2015, 0.1613, 0.6957], ["Zr", 0.4103, 0.4681, 0.3571], ["Zr", 0.0968, 0.5473, 0.5671], ["O", 0.8957, 0.5144, 0.5794], ["O", 0.7753, 0.9287, 0.2845], ["Zr", 0.302, 0.713, 0.3671], ["Zr", 0.4753, 0.1866, 0.3818], ["Zr", 0.8148, 0.4273, 0.6493], ["Zr", 0.7777, 0.2687, 0.3451], ["O", 0.9552, 0.1149, 0.3742], ["N", 0.3183, 0.0435, 0.3449], ["O", 0.758, 0.0113, 0.4535], ["Zr", 0.2673, 0.1555, 0.2924], ["Zr", 0.9748, 0.55, 0.4077], ["O", 0.2488, 0.508, 0.549], ["O", 0.1083, 0.9829, 0.4273], ["O", 0.1985, 0.6979, 0.6226], ["Zr", 0.6513, 0.0259, 0.6043], ["Zr", 0.7373, 0.6054, 0.3701], ["N", 0.883, 0.6103, 0.6881], ["O", 0.2137, 0.309, 0.3428], ["O", 0.825, 0.1324, 0.7634], ["O", 0.0688, 0.9949, 0.3147], ["O", 0.4364, 0.3418, 0.7259], ["O", 0.496, 0.8666, 0.2485], ["O", 0.437, 0.3018, 0.8381], ["O", 0.1515, 0.1991, 0.8964], ["O", 0.4127, 0.7692, 0.438], ["O", 0.0359, 0.792, 0.5136], ["O", 0.0594, 0.5237, 0.7557], ["Zr", 0.6285, 0.6902, 0.5805], ["O", 0.1832, 0.3253, 0.6563], ["Zr", 0.1923, 0.6064, 0.6966], ["O", 0.0762, 0.2146, 0.4619], ["O", 0.2916, 0.0473, 0.7049], ["O", 0.1579, 0.1796, 0.7717], ["O", 0.3875, 0.6218, 0.3261], ["Zr", 0.9061, 0.1328, 0.5256], ["Zr", 0.5134, 0.4408, 0.6583], ["O", 0.1626, 0.7551, 0.4166], ["Zr", 0.6813, 0.1408, 0.7287], ["Zr", 0.2281, 0.1666, 0.4771], ["N", 0.785, 0.8398, 0.7342], ["N", 0.7762, 0.5026, 0.4509], ["Zr", 0.5585, 0.329, 0.7797], ["Zr", 0.7828, 0.7354, 0.8109], ["O", 0.6132, 0.6222, 0.3188], ["Zr", 0.1221, 0.8815, 0.3594], ["N", 0.645, 0.6566, 0.6609], ["O", 0.8477, 0.7945, 0.5931], ["O", 0.6186, 0.3628, 0.6275], ["O", 0.4438, 0.5073, 0.6024], ["Zr", 0.0868, 0.3286, 0.3956], ["Zr", 0.9478, 0.0897, 0.2969], ["Zr", 0.5775, 0.8007, 0.2993], ["O", 0.9981, 0.1045, 0.685], ["O", 0.108, 0.146, 0.5569], ["O", 0.0235, 0.3192, 0.5674], ["Zr", 0.967, 0.2363, 0.6421], ["O", 0.9727, 0.7332, 0.7935], ["O", 0.7179, 0.5168, 0.7972], ["O", 0.684, 0.5614, 0.5425], ["O", 0.3424, 0.2401, 0.6273], ["O", 0.3915, 0.2658, 0.4296], ["N", 0.9095, 0.3379, 0.416], ["O", 0.4095, 0.0003, 0.4467], ["O", 0.5772, 0.8343, 0.5832], ["Zr", 0.2428, 0.1696, 0.8393], ["O", 0.915, 0.9553, 0.5062], ["Zr", 0.7527, 0.2975, 0.4717], ["O", 0.2377, 0.9982, 0.8285], ["O", 0.6052, 0.9555, 0.6863], ["O", 0.558, 0.5223, 0.4124], ["H", 0.3537, 0.0874, 0.2022], ["H", 0.182, 0.7238, 0.2844], ["H", 0.5298, 0.3505, 0.2959], ["H", 0.135, 0.2512, 0.2232], ["H", 0.6493, 0.5879, 0.897], ["H", 0.4935, 0.6264, 0.8029], ["H", 0.7248, 0.7486, 0.9142], ["H", 0.0822, 0.1768, 0.9219]]}, "structure_after_r2scan": {"lattice_angstrom": [[11.424, 0.0, 0.0], [-5.712, 9.894, 0.0], [0.0, 0.0, 25.782]], "sites_fractional": [["W", 0.1691, 0.7031, 0.0691], ["Se", 0.8361, 0.3702, 0.0038], ["Se", 0.8357, 0.3696, 0.1337], ["W", 0.3359, 0.0363, 0.069], ["Se", 0.0024, 0.7028, 0.0041], ["Se", 0.0024, 0.7029, 0.1339], ["W", 0.1688, 0.203, 0.0688], ["Se", 0.8361, 0.8706, 0.0046], ["Se", 0.8358, 0.8696, 0.134], ["W", 0.3359, 0.5361, 0.0692], ["Se", 0.0015, 0.2028, 0.0044], ["Se", 0.0017, 0.2038, 0.1334], ["W", 0.5025, 0.8695, 0.0693], ["Se", 0.1697, 0.5368, 0.0042], ["Se", 0.1691, 0.5364, 0.1339], ["W", 0.5023, 0.37, 0.0689], ["Se", 0.1691, 0.0359, 0.0043], ["Se", 0.1675, 0.0358, 0.1331], ["W", 0.6691, 0.7029, 0.0691], ["Se", 0.3354, 0.3695, 0.004], ["Se", 0.3354, 0.369, 0.134], ["W", 0.835, 0.0363, 0.0693], ["Se", 0.5023, 0.7028, 0.0044], ["Se", 0.5026, 0.7027, 0.1341], ["W", 0.6699, 0.2031, 0.0685], ["Se", 0.336, 0.8696, 0.0043], ["Se", 0.3357, 0.8693, 0.1339], ["W", 0.8358, 0.5363, 0.069], ["Se", 0.5023, 0.2031, 0.0039], ["Se", 0.5048, 0.2047, 0.1329], ["W", 0.0021, 0.869, 0.0689], ["Se", 0.6689, 0.536, 0.0044], ["Se", 0.669, 0.5363, 0.1339], ["W", 0.0023, 0.3704, 0.0688], ["Se", 0.6688, 0.0355, 0.0042], ["Se", 0.6686, 0.0367, 0.1341], ["O", 0.1187, 0.1677, 0.2441], ["O", 0.0168, 0.44, 0.6498], ["N", 0.3465, 0.0673, 0.241], ["Zr", 0.4283, 0.9706, 0.2859], ["Zr", 0.1603, 0.8807, 0.7634], ["Zr", 0.8988, 0.5396, 0.7615], ["N", 0.2362, 0.7883, 0.3125], ["O", 0.7679, 0.2087, 0.6533], ["Zr", 0.3515, 0.6046, 0.486], ["Zr", 0.5479, 0.4368, 0.4841], ["Zr", 0.581, 0.7571, 0.7087], ["O", 0.5766, 0.679, 0.7843], ["O", 0.3791, 0.6265, 0.7062], ["Zr", 0.8679, 0.6027, 0.5189], ["Zr", 0.2411, 0.8579, 0.4832], ["Zr", 0.9278, 0.0218, 0.7604], ["O", 0.9476, 0.6856, 0.3633], ["N", 0.6455, 0.1706, 0.4133], ["O", 0.0417, 0.9311, 0.7233], ["O", 0.1157, 0.518, 0.3669], ["O", 0.9134, 0.9288, 0.8267], ["O", 0.095, 0.8848, 0.6301], ["O", 0.7932, 0.4394, 0.3488], ["O", 0.5524, 0.1483, 0.7773], ["O", 0.5889, 0.1529, 0.3144], ["N", 0.5192, 0.886, 0.3532], ["Zr", 0.9033, 0.9531, 0.4293], ["O", 0.7502, 0.3493, 0.7294], ["N", 0.2388, 0.7897, 0.7178], ["Zr", 0.2729, 0.8923, 0.6491], ["N", 0.7199, 0.6957, 0.8858], ["Zr", 0.4317, 0.1805, 0.5669], ["N", 0.459, 0.3145, 0.3232], ["O", 0.5207, 0.6152, 0.5052], ["Zr", 0.571, 0.9611, 0.4262], ["O", 0.5813, 0.2776, 0.513], ["Zr", 0.8781, 0.7767, 0.6726], ["O", 0.284, 0.4789, 0.4237], ["Zr", 0.0448, 0.9345, 0.561], ["N", 0.8442, 0.0556, 0.5981], ["O", 0.2507, 0.7115, 0.5217], ["Zr", 0.2507, 0.3387, 0.5806], ["O", 0.9339, 0.2482, 0.3126], ["O", 0.4571, 0.0304, 0.6077], ["N", 0.257, 0.0254, 0.5297], ["O", 0.9983, 0.5261, 0.4933], ["O", 0.7918, 0.7746, 0.4023], ["O", 0.7356, 0.1539, 0.5313], ["N", 0.3684, 0.3096, 0.5249], ["Zr", 0.2063, 0.1589, 0.6957], ["Zr", 0.41, 0.4588, 0.3563], ["Zr", 0.0963, 0.5409, 0.5669], ["O", 0.8961, 0.5105, 0.5803], ["O", 0.7753, 0.9282, 0.2871], ["Zr", 0.3005, 0.6984, 0.3684], ["Zr", 0.4734, 0.1743, 0.3832], ["Zr", 0.8155, 0.4204, 0.6496], ["Zr", 0.779, 0.2618, 0.3467], ["O", 0.9596, 0.0985, 0.3757], ["N", 0.3173, 0.0344, 0.3442], ["O", 0.7568, 0.0007, 0.4538], ["Zr", 0.271, 0.1484, 0.2923], ["Zr", 0.9743, 0.5428, 0.4082], ["O", 0.2474, 0.5, 0.5484], ["O", 0.1089, 0.9716, 0.4278], ["O", 0.1999, 0.6884, 0.6232], ["Zr", 0.6507, 0.0195, 0.6041], ["Zr", 0.7353, 0.5935, 0.3705], ["N", 0.8833, 0.6041, 0.6891], ["O", 0.2164, 0.2985, 0.3418], ["O", 0.8252, 0.1267, 0.7623], ["O", 0.0693, 0.9849, 0.314], ["O", 0.4378, 0.3347, 0.7259], ["O", 0.4955, 0.8565, 0.2495], ["O", 0.4304, 0.2959, 0.8388], ["O", 0.1231, 0.1586, 0.8968], ["O", 0.4076, 0.7667, 0.4408], ["O", 0.0361, 0.7846, 0.513], ["O", 0.0576, 0.515, 0.7559], ["Zr", 0.6281, 0.6839, 0.5795], ["O", 0.1858, 0.3224, 0.6558], ["Zr", 0.1923, 0.5981, 0.6974], ["O", 0.0776, 0.2097, 0.461], ["O", 0.2907, 0.0388, 0.7026], ["O", 0.1585, 0.1716, 0.7717], ["O", 0.3862, 0.612, 0.3252], ["Zr", 0.9074, 0.1258, 0.526], ["Zr", 0.5158, 0.4368, 0.6583], ["O", 0.1608, 0.7443, 0.4166], ["Zr", 0.6797, 0.1349, 0.7291], ["Zr", 0.2256, 0.1591, 0.4755], ["N", 0.786, 0.8344, 0.734], ["N", 0.7716, 0.4944, 0.4512], ["Zr", 0.5565, 0.3245, 0.7822], ["Zr", 0.785, 0.7323, 0.8104], ["O", 0.6126, 0.613, 0.3189], ["Zr", 0.1227, 0.8712, 0.3591], ["N", 0.6461, 0.6531, 0.6607], ["O", 0.848, 0.7827, 0.5918], ["O", 0.6213, 0.3598, 0.6275], ["O", 0.4455, 0.5014, 0.6015], ["Zr", 0.0777, 0.317, 0.3912], ["Zr", 0.9539, 0.081, 0.2985], ["Zr", 0.5776, 0.7908, 0.3], ["O", 0.0032, 0.1022, 0.6849], ["O", 0.1089, 0.1395, 0.5569], ["O", 0.023, 0.3118, 0.5673], ["Zr", 0.9674, 0.2307, 0.6421], ["O", 0.9735, 0.7263, 0.7933], ["O", 0.7182, 0.512, 0.7986], ["O", 0.6805, 0.5518, 0.5425], ["O", 0.3447, 0.2366, 0.6273], ["O", 0.3891, 0.2593, 0.4284], ["N", 0.9079, 0.3294, 0.4178], ["O", 0.4064, 0.997, 0.4439], ["O", 0.5774, 0.8289, 0.5817], ["Zr", 0.2372, 0.1575, 0.8399], ["O", 0.9167, 0.9486, 0.5072], ["Zr", 0.7513, 0.2899, 0.4734], ["O", 0.2398, 0.9924, 0.8259], ["O", 0.6028, 0.9496, 0.6862], ["O", 0.5543, 0.5165, 0.4124], ["H", 0.3332, 0.0582, 0.2022], ["H", 0.183, 0.714, 0.2857], ["H", 0.5345, 0.3381, 0.297], ["H", 0.1418, 0.2531, 0.2282], ["H", 0.6465, 0.6058, 0.8999], ["H", 0.4938, 0.6186, 0.802], ["H", 0.7352, 0.7696, 0.9113], ["H", 0.0304, 0.0872, 0.9013]]}, "definitions": "The barrier for holes is the channel's valence edge less the insulator's, and that for electrons is the insulator's conduction edge less the channel's. By our own rule, the glass's valence edge passes over one filled level for every 20 anions, which in oxides usually puts it 0.2 to 0.7 eV under the highest, and with nitrogen can put it further. Its conduction edge passes over up to as many empty levels that are spread over fewer than ten atoms.", "run_times": ["r²SCAN and HSE06 on the channel in our DFT code, 2 runs (3 to 12 atoms): 24 to 45 s each on 16 vCPUs (AMD EPYC, Intel Xeon).", "melt, quench and vibrations of the glass with PET-MAD, 6 runs (101 atoms): 2,112 to 2,162 s each on 4 vCPUs (AMD EPYC).", "r²SCAN relaxation of the glass in our DFT code, 6 runs (101 atoms): 88 to 740 s each on 16 vCPUs (AMD EPYC).", "levels of the glass in our DFT code, once with HSE06 and twice with dielectric-dependent PBE0, 6 runs (101 atoms): 194 to 850 s each on 16 vCPUs (AMD EPYC, Intel Xeon).", "melt and quench of the film with PET-MAD, 16 runs (130 atoms): 825 to 1,561 s each on 4 vCPUs (Intel Xeon).", "relaxation of the sheet on the film with PET-MAD and D3, 16 runs (166 atoms): 211 to 730 s each on 4 vCPUs (AMD EPYC, Intel Xeon).", "r²SCAN+rVV10 relaxation of the stack in our DFT code, 16 runs (166 atoms): 84 to 163 s each on 16 vCPUs (AMD EPYC)."]}